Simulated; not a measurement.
{"fragment": "SiH3Br", "formula": "SiH3Br", "face": "C54-TiSi₂(111)", "about": "Part of a network of reactions for the thermal atomic layer deposition of TiSi2 on itself. The slab was cut from the crystal at rev-vdW-DF2's lattice (a = 4.805, b = 8.267, c = 8.541 Å), and is 6.9 Å thick, with its lowest 42% of atoms held and Si outermost. In rev-vdW-DF2 it had the lowest surface energy of 26 endings of 9 low-index faces that aren't polar, each in its smallest cell, at chemical potentials midway between those of the film's equilibria with its two neighbouring solids. In rev-vdW-DF2's tests of this slab with Cl, CO and an adatom, a finer k-mesh than the energies' moved an energy of adsorption by up to 0.01 eV (1.1%), a wider cell (where the site was the same) by 0.006 eV (0.5%), and more held layers by 0.04 eV (3.5%), where the percentages are of those energies' mean size. The film is taken to be this form of the crystal, though it may grow in another, or be amorphous.", "method": "Plane-wave PAW DFT. rev-vdW-DF2 made the structures and vibrations, from starts that learned potentials proposed, and r²SCAN+rVV10, optB88-vdW and RPBE are single points on those structures. optB88-vdW is close kin to rev-vdW-DF2, so their agreement shows little, and RPBE has no dispersion, so it binds large fragments too weakly. A star marks what is adsorbed. Each fragment is alone in its cell on a clean face, where a film that grows is crowded and rough. Energies are electronic, with no zero-point energy unless they say so. The slab is Ti24Si48, with its lowest 30 atoms held, in a cell of 1.36 nm² by 25 Å, with a dipole correction. Its k-mesh is 2×2 shifted for structures and 3×3 for energies, which are extrapolated from a Gaussian smearing of 0.2 eV. Each energy had a search for lower electronic states. rev-vdW-DF2's also tested for a magnet, and the other methods have spin only where it found one. Free molecules and solids were relaxed in rev-vdW-DF2 too, in cells and meshes of their own, and each method has one cutoff for them and the slab. Atoms count as bonded within 1.22 times the sum of their covalent radii plus 0.1 Å, and hollows of different stacking aren't told apart. Wavenumbers are with the slab held still, so by the reduced mass the stretch of a bond to one of its atoms is too low, by up to about half where that atom is much the lighter.", "search": "The learned potential PET-MAD relaxed 40 starts, which were made by bringing the free molecule down onto the face, and as that could put its centre on the slab, 24 more that were docked. It then tried 16 changes to the lowest. Another learned potential relaxed 96 more starts. DFT relaxed 5 of the proposed structures.", "known_errors": ["Against 9 binding energies of H, O and small molecules on Ru, Rh and Ir, derived from measurements, the mean absolute error was 0.33 eV (29% of the mean size) in rev-vdW-DF2, 0.49 (43%) in r²SCAN+rVV10, 0.33 (29%) in optB88-vdW and 0.29 (25%) in RPBE. In rev-vdW-DF2, all of them were too strong. RPBE's error is mostly that of NH₃ and two alkanes, which it binds too weakly or not at all. In rev-vdW-DF2, 7 differences between them of over 0.2 eV (0.61 on average) were 25% off, and 100% had the right sign. So rev-vdW-DF2 missed our pass mark (0.2 eV and 25%, with differences under 50% off and 85% right in sign). Trends between faces are barely tested. No measured case had a halogen, a precursor or a large ligand, or was on Mo or a compound.", "A random 75 early fragments were searched again, about three times as hard and from another seed. In rev-vdW-DF2 that found a state over 0.1 eV lower (3% of a mean formation energy) in 6 of them, by at most 0.8 eV. The larger ones among them had had about 50 to 65 starts on PET-MAD, where later ones have 112."], "first_starts_that_became_something_else_on_PET-MAD": {"SiH2Br* + H*": 1, "SiH2* + Br* + H*": 1}, "adsorption_energy_eV": {"reaction": "SiH3Br(g) → SiH3Br*", "rev-vdW-DF2": -0.32, "r²SCAN+rVV10": -0.32, "optB88-vdW": -0.39, "RPBE": 0.15, "range": "0.54 eV, 183% of their mean size (0.07 eV without RPBE)", "signs": "differ, but only by RPBE's"}, "formation_energy_eV": {"reaction": "SiH4(g) + HBr(g) → SiH3Br* + H2(g)", "rev-vdW-DF2": -1.05, "r²SCAN+rVV10": -1.09, "optB88-vdW": -1.15, "RPBE": -0.53, "range": "0.62 eV, 65% of their mean size (0.10 eV without RPBE)", "signs": "agree"}, "desorption": {"about": "Whole, by detailed balance with an ideal gas, assuming that every collision sticks with no barrier, on 15 sites a nm². It may react sooner. The adsorbate's atoms vibrate harmonically on a rigid slab, with imaginary modes and those under 50 cm⁻¹ raised to that, which understates the entropy of what is loosely bound.", "°C": [200, 300, 400], "rev-vdW-DF2_zero_point_change_on_adsorbing_eV": 0.02, "free_energy_of_adsorption_at_10_Pa_eV": {"rev-vdW-DF2": [0.79, 1.01, 1.22], "r²SCAN+rVV10": [0.8, 1.01, 1.23], "optB88-vdW": [0.72, 0.94, 1.15]}, "log10_rate_constant_per_s": {"rev-vdW-DF2": [12.3, 12.7, 13.0], "r²SCAN+rVV10": [12.4, 12.7, 13.0], "optB88-vdW": [11.6, 12.1, 12.4], "range": [0.8, 0.6, 0.6]}, "unbound_at_this_structure_or_too_weakly_bound_for_a_rate_in": ["RPBE"]}, "in_rev-vdW-DF2": {"bonded": "no bond to the slab", "bonds_to_the_slab_Å": "none, and the nearest contact is 3.29 Å", "own_bonds_Å": {"Si1–H2": 1.49, "Si1–H3": 1.49, "Si1–H4": 1.49, "Si1–Br5": 2.24}, "bader_charge_e": -0.03, "bader_charges_e": {"Si1": 2.6, "H2": -0.65, "H3": -0.64, "H4": -0.65, "Br5": -0.69}, "work_function_eV": {"clean": 4.68, "with_it": 4.58}, "largest_move_of_a_slab_atom_Å": 0.01, "wavenumbers_cm-1": "14 23 33 35 62 117 398 598 602 885 903 913 2161 2181 2188", "poses_and_their_eV_above_it_on_the_structures_mesh": [["no bond to the slab", 0.0], ["Si to 2 Si and 2 Ti; H to 1 Ti (×2)", 0.03]], "structure_Å": "Si1 0.00 0.00 3.25; H2 -1.20 0.64 2.65; H3 -0.18 -0.20 4.71; H4 0.31 -1.29 2.57; Br5 1.74 1.38 2.95"}, "doubts": ["Some of these results are doubtful; see the notes after them."], "notes_on_the_results": {"doubts": ["It has a pose 0.31 eV lower in rev-vdW-DF2 that counts as broken, though its Si–H distance is only 2.02 Å, so its energy depends on where a bond is taken to end.", "In DFT 2 of its 5 starts didn't stay whole, and the lowest of those became SiH2* + Br* + H*, so this minimum may be a high and short-lived one, whose energy is no guide to how strongly the face binds it."]}, "run_times": ["a search for a fragment's poses with the learned potential PET-MAD (77 atoms): 178 s on 16 vCPUs (AMD EPYC).", "relaxations with a learned potential, and not DFT (77 atoms): 7 s on one shared H100.", "rev-vdW-DF2 relaxation of a slab, 6 runs (72 to 77 atoms): 25 to 263 s each on 16 vCPUs (AMD EPYC).", "rev-vdW-DF2 single point on a slab, with a search for lower electronic states, 3 runs (72 to 77 atoms): 14 to 272 s each on 16 vCPUs (AMD EPYC).", "r²SCAN+rVV10 single point on a slab, with a search for lower electronic states, 2 runs (72 to 77 atoms): 85 to 122 s each on 16 vCPUs (AMD EPYC).", "optB88-vdW single point on a slab, with a search for lower electronic states, 2 runs (72 to 77 atoms): 27 to 48 s each on 16 vCPUs (AMD EPYC).", "RPBE single point on a slab, with a search for lower electronic states, 2 runs (72 to 77 atoms): 19 to 37 s each on 16 vCPUs (AMD EPYC).", "rev-vdW-DF2 force constants of an adsorbate by finite differences in the DFT code (77 atoms): 566 s on 16 vCPUs (AMD EPYC)."]}